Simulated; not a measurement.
{"step": "CH2C* → CHC* + H*", "face": "NbSi₂(10-12)", "about": "Part of a network of reactions for the thermal atomic layer deposition of NbSi2 on itself. The slab was cut from the crystal at rev-vdW-DF2's lattice (a = 4.810, c = 6.607 Å), and is 7.6 Å thick, with its lowest 52% of atoms held and Si outermost. In rev-vdW-DF2 it had the lowest surface energy, by only 1 to 3%, of 24 endings of 6 low-index faces that aren't polar, each in its smallest cell, at chemical potentials midway between those of the film's equilibria with its two neighbouring solids. In rev-vdW-DF2's tests of this slab with Cl, CO and an adatom, a finer k-mesh than the energies' moved an energy of adsorption by up to 0.006 eV (0.5%), a wider cell (where the site was the same) by 0.01 eV (1.0%), and more held layers by 0.03 eV (2.5%), where the percentages are of those energies' mean size.", "method": "Plane-wave PAW DFT in our DFT code. rev-vdW-DF2 made the structures and vibrations, from starts that learned potentials proposed, and r²SCAN+rVV10, optB88-vdW and RPBE are single points on those structures. optB88-vdW is close kin to rev-vdW-DF2, so their agreement shows little, and RPBE has no dispersion, so it binds large fragments too weakly. A star marks what is adsorbed. Each fragment is alone in its cell on a clean face, where a film that grows is crowded and rough. Energies are electronic, with no zero-point energy unless they say so. The slab is Nb27Si60, with its lowest 45 atoms held, in a cell of 1.53 nm² by 22.5 Å, with a dipole correction. Its k-mesh is 2×2 shifted for structures and 3×3 shifted for energies, which are extrapolated from a Gaussian smearing of 0.2 eV. Each energy had a search for lower electronic states. rev-vdW-DF2's also tested for a magnet, and the other methods have spin only where it found one. Wavenumbers are with the slab held still, so by the reduced mass the stretch of a bond to one of its atoms is too low, by up to about half where that atom is much the lighter. Reactants and products are each at their lowest found, and apart, from runs that aren't among those timed here. Atoms count as bonded within 1.22 times the sum of their covalent radii plus 0.1 Å, and hollows of different stacking aren't told apart.", "search": "The learned potential PET-MAD began 18 scans and 40 guesses with the bonds half made, and refined the lowest, which it also tried at 24 other places. Another learned potential climbed from 32 copies of the lowest tops. DFT tried 3 of the lowest paths, and a lower one may exist. Moves between sites and conformers are taken to be faster than the step. One calculator jumped between all these structures, which is the likely cause of any warning on its trajectory's energy.", "known_errors": ["Against 15 barriers of small molecules on Ru, Rh, Ir and NiAl, derived from measurements (three are those of functionals that match molecular beams, one of them RPBE), the mean absolute error was 0.41 eV (46% of the mean size) in rev-vdW-DF2, 0.50 (55%) in r²SCAN+rVV10, 0.35 (39%) in optB88-vdW and 0.16 (18%) in RPBE. On average rev-vdW-DF2 put the 7 from the gas 0.56 eV (77%) too low, the 5 splittings on the surface 0.29 eV (31%) too low and the 3 recombinations 0.28 eV (22%) too high. In rev-vdW-DF2, 29 differences between them of over 0.2 eV (0.87 on average) were 58% off, and 86% had the right sign. So rev-vdW-DF2 missed our pass mark (0.2 eV and 25%, with differences under 50% off and 85% right in sign). RPBE met it. Trends between faces are barely tested. No measured case had a halogen, a precursor or a large ligand, or was on Mo or a silicide.", "A random 162 steps were searched again on PET-MAD alone, about three times as hard and from another seed. In rev-vdW-DF2 its top was over 0.1 eV lower (about 14% of a typical barrier) in 24, and that much higher in 11. Only 10 of the lower ones were converged saddles that lead to the products, and those were at most 0.5 eV lower.", "As a test of the program alone, VASP made r²SCAN+rVV10 single points on the same structures for 1099 steps of smaller fragments without spin. Its barriers differed from our DFT code's by a mean 0.004 eV (0.6% of their mean size), and by at most 0.03."], "outcome": "The top is a saddle that was converged on DFT's forces, with a negative curvature along its mode. DFT relaxations from its two sides gave the structures before and after it. Those could stop at 0.05 eV/Å, so either may be a shelf and no true minimum.", "top_above_the_reactants_eV": {"rev-vdW-DF2": 0.73, "r²SCAN+rVV10": 0.75, "optB88-vdW": 0.76, "RPBE": 0.77, "range": "0.04 eV, 5% of their mean size (0.03 eV without RPBE)"}, "reaction_energy_eV": {"rev-vdW-DF2": -0.15, "r²SCAN+rVV10": -0.25, "optB88-vdW": -0.16, "RPBE": -0.12, "range": "0.13 eV, 76% of their mean size (0.10 eV without RPBE)", "signs": "agree"}, "rates": {"about": "By transition-state theory, at kT/h over the highest in free energy of the top and the two sides, with no tunnelling, diffusion or count of equivalent paths. Where two fragments meet, a constant is per site, and is to be multiplied by both coverages. The adsorbate's atoms vibrate harmonically on a rigid slab, with imaginary modes and those under 50 cm⁻¹ raised to that, which understates the entropy of what is loosely bound.", "°C": [200, 300, 400], "forward": {"rev-vdW-DF2_zero_point_change_to_the_top_eV": -0.14, "rev-vdW-DF2_prefactor_over_the_top_at_300_°C_per_s": "3.8e+12", "log10_rate_constant_per_s": {"rev-vdW-DF2": [6.3, 7.4, 8.2], "r²SCAN+rVV10": [6.1, 7.2, 8.1], "optB88-vdW": [5.9, 7.1, 7.9], "RPBE": [5.9, 7.1, 7.9], "range": [0.4, 0.3, 0.3], "range_without_RPBE": [0.4, 0.3, 0.3]}}, "backward": {"rev-vdW-DF2_zero_point_change_to_the_top_eV": -0.04, "rev-vdW-DF2_prefactor_over_the_top_at_300_°C_per_s": "8.5e+12", "log10_rate_constant_per_s": {"rev-vdW-DF2": [4.0, 5.6, 6.7], "r²SCAN+rVV10": [2.7, 4.5, 5.8], "optB88-vdW": [3.5, 5.2, 6.4], "RPBE": [3.9, 5.5, 6.6], "range": [1.3, 1.1, 0.9], "range_without_RPBE": [1.3, 1.1, 0.9]}}}, "in_rev-vdW-DF2": {"apart": {"CH2C*": "C to 2 Nb and 1 Si; C to 1 Nb", "CHC*": "C to 1 Nb and 2 Si; C to 1 Nb and 1 Si", "H*": "H to 1 Nb and 1 Si"}, "along_the_path": {"before": {"eV_against_the_top_on_the_structures_mesh": -0.54, "parting_C2–H4_Å": 1.1, "bonded": "C to 1 Nb and 2 Si; C to 1 Nb and 1 Si"}, "top": {"eV_against_the_top_on_the_structures_mesh": 0.0, "parting_C2–H4_Å": 1.48, "bonded": "C to 1 Nb and 2 Si; C to 1 Nb and 1 Si; H to 1 Nb"}, "after": {"eV_against_the_top_on_the_structures_mesh": -0.54, "parting_C2–H4_Å": 2.45, "bonded": "C to 1 Nb and 2 Si; C to 1 Nb and 1 Si; H to 2 Nb"}}, "at_the_top": {"bonds_to_the_slab_Å": {"C1–Si(s)": [1.87, 1.89], "C1–Nb(s)": [2.31], "C2–Si(s)": [1.93], "C2–Nb(s)": [2.4], "H4–Nb(s)": [1.93]}, "own_bonds_Å": {"C1–C2": 1.45, "C2–H3": 1.1}, "bader_charge_e": -2.37, "bader_charges_e": {"C1": -1.56, "C2": -0.72, "H3": 0.07, "H4": -0.17}, "work_function_eV": {"clean": 4.98, "with_it": 4.8}, "d_band_centre_of_the_bonded_atoms_when_clean_eV": 0.59, "largest_move_of_a_slab_atom_Å": 0.47, "wavenumbers_cm-1": "843i 338 449 473 561 627 686 957 1092 1150 1454 2977", "structure_Å": "C1 0.00 0.00 0.34; C2 1.29 -0.56 0.66; H3 1.81 -0.28 1.59; H4 2.37 0.21 0.00; Nb(s) 1.25 0.32 -1.57; Si(s) -1.32 -0.89 -0.63; Si(s) -0.33 1.85 0.15; Si(s) 1.90 -2.13 -0.29"}}, "run_times": ["a search for a fragment's poses with the learned potential PET-MAD (91 atoms): 177 s on 16 vCPUs (AMD EPYC).", "a search for a step's saddles with the learned potential PET-MAD (91 atoms): 506 s on 16 vCPUs (Intel Xeon).", "rev-vdW-DF2 search for a saddle and its ends in our DFT code, with the learned potential PET-MAD choosing the steps, 2 runs (91 atoms): 793 to 1,884 s each on 16 vCPUs (Intel Xeon).", "rev-vdW-DF2 relaxation of a slab in our DFT code (87 atoms): 33 s on 16 vCPUs (AMD EPYC).", "rev-vdW-DF2 single point on a slab in our DFT code, with a search for lower electronic states, 3 runs (87 to 91 atoms): 16 to 517 s each on 16 vCPUs (AMD EPYC, Intel Xeon).", "r²SCAN+rVV10 single point on a slab in our DFT code, with a search for lower electronic states, 2 runs (87 to 91 atoms): 122 to 126 s each on 16 vCPUs (AMD EPYC).", "optB88-vdW single point on a slab in our DFT code, with a search for lower electronic states, 2 runs (87 to 91 atoms): 36 to 42 s each on 16 vCPUs (AMD EPYC).", "RPBE single point on a slab in our DFT code, with a search for lower electronic states, 2 runs (87 to 91 atoms): 31 to 38 s each on 16 vCPUs (AMD EPYC).", "searches for saddles and their ends with a learned potential, and not DFT (91 atoms): 16 s on one shared H100.", "rev-vdW-DF2 force constants of an adsorbate by finite differences in our DFT code (91 atoms): 306 s on 16 vCPUs (AMD EPYC)."]}